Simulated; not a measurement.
{"formula": "Sr3Rh4Ga2", "space_group": "C2/m", "property": "electric field gradients and quadrupole couplings", "method": {"name": "r²SCAN", "program": "dft", "known_error": "In our tests on 74 crystals, 83 quadrupole couplings of various elements lay typically 10% from the measured ones, and within 25% four times in five, though small ones can be far off."}, "notes": ["The gradients are for atoms at rest. Vzz is the tensor's principal value of largest size. A coupling is the size of eQVzz/h, for the isotope's tabulated quadrupole moment Q (Stone, IAEA, INDC(NDS)-0833, 2021). A site's number counts its element's sites in the structure's order."], "caution": "Some of these results are doubtful; see the notes after them.", "structure": {"cell": {"a": 11.089, "b": 4.166, "c": 8.801, "beta": 100.73}, "sites": [["Sr", "2a", 0, 0, 0], ["Sr", "4i", 0.3729, 0, 0.6242], ["Rh", "4i", 0.083, 0, 0.6341], ["Rh", "4i", 0.257, 0, 0.9146], ["Ga", "4i", 0.3295, 0, 0.221]], "relaxed_in": "r²SCAN", "starting_structure": "a calculated one from the Alexandria database"}, "values": {"sites": {"Sr1": {"Vzz_1e21_V_per_m2": -9.62, "asymmetry": 0.04, "isotope": "87Sr", "quadrupole_coupling_size_MHz": 70.9, "highest_NQR_line_MHz": 11.8}, "Sr2": {"Vzz_1e21_V_per_m2": -8.12, "asymmetry": 0.43, "isotope": "87Sr", "quadrupole_coupling_size_MHz": 59.9, "highest_NQR_line_MHz": 9.83}, "Rh1": {"Vzz_1e21_V_per_m2": -8.95, "asymmetry": 0.11}, "Rh2": {"Vzz_1e21_V_per_m2": 7.14, "asymmetry": 0.2}, "Ga": {"Vzz_1e21_V_per_m2": 12.2, "asymmetry": 0.4, "Vzz_axis": "at 87° to its shortest bond (to Rh)", "isotope": "69Ga", "quadrupole_coupling_size_MHz": 50.5, "highest_NQR_line_MHz": 25.9}}}, "ground_state": {"method": "r²SCAN", "program": "dft", "energy_above_hull_meV_per_atom": 32, "magnetic_order": "none"}, "notes_on_the_results": {"notes": ["By Löwdin's projections, Ga's p orbital along the axis of Vzz holds 0.65 electrons, and the two across it 0.76 each on average. These counts move charge from anions to cations, so they compare only between sites with like neighbours, and to about 0.03 electron. In our tests an imbalance of under 0.2 electron followed the gradient poorly.", "At Sr1, Sr2, Rh1 and Rh2, a coarser mesh of k-points may change the gradient by up to a quarter, or by 0.04 × 10²¹ V/m² where it is small."]}, "run_times": {"this_property": ["r²SCAN single point with electric field gradients, 2 runs (9 atoms): 19 s (1,080 k-points) and 35 s (2,240 k-points) on 16 vCPUs (AMD EPYC).", "r²SCAN single point (9 atoms, 480 k-points): 14 s on 16 vCPUs (AMD EPYC).", "Together these used 18 vCPU-minutes."]}}